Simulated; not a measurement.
{"formula": "C5H10BrN3O", "space_group": "P-1", "property": "relaxed structure and formation energy", "method": {"name": "r²SCAN+rVV10", "program": "dft", "known_error": "On molecular and organic crystals with hydrogen in our tests, none with a Hubbard U, it put 14 formation energies 0.1 eV per atom below their measured enthalpies, and made volumes 5% too small, on average. Its competing phases and elements may have used any of our builds. Put on one zero, their energies agreed within 0.13 meV per atom in nine of ten, but about one magnetic run in fifty ended in another state."}, "notes": ["The hull is built from a list of measured and predicted phases of these elements, in the same method. Most of those were relaxed by a learned potential and then loosely by DFT, which in a few left the potential's cell as it was.", "The formation energy leaves out zero-point energy, which matters with so much hydrogen, and in our tests those of compounds rich in N–H bonds lay 0.06 to 0.19 eV per atom below their measured enthalpies.", "The cohesive energy is relative to free atoms, and not to free molecules.", "An organic compound can lie far above the hull and still keep, since its bonds change only over high barriers.", "The groups are judged by their atoms' distances, and leave out bonds to metals.", "A label such as C1 counts that element's sites, in the structure's order.", "The formation energy is relative to graphite, H₂ molecules, O₂ molecules, N₂ molecules and solid Br₂.", "In a crystal of molecules, the gap in r²SCAN+rVV10 was typically 35 to 45% narrower than by G₀W₀ in our tests."], "caution": "Some of these results are doubtful; see the notes after them.", "values": {"formation_energy_eV_per_atom": -0.343, "energy_above_hull_meV_per_atom": 110, "cohesive_energy_eV_per_atom": 4.37, "band_gap_eV": 2.76, "gap_is_direct": false, "least_direct_gap_eV": 2.77, "density_g_per_cm3": 1.78, "volume_Å3_per_atom": 9.72, "magnetic_order": "none", "covalent_groups_of_non_metals_per_formula_unit": {"C5H8N3": 1, "H2O": 1}, "dimensions_of_bonding": 0, "is_polar": false, "nearest_neighbours_Å": {"H–O": 0.97, "H–N": 1.01, "C–H": 1.08, "C–N": 1.34, "H–Br": 2.38}, "neighbours": {"C1, C3 and C4": "1 H at 1.08 Å and 2 C at 1.38 to 1.39 Å (C–C–C 119 to 122°)", "C2 and C5": "2 N at 1.34 to 1.37 Å and 1 C at 1.39 Å", "H1, H4 and H5": "1 C at 1.08 Å", "H2 and H10": "1 N at 1.01 to 1.02 Å, facing 1 Br at 2.42 to 2.46 Å (N–H···Br 159 to 175°)", "H3 and H7": "1 N at 1.01 to 1.02 Å, facing 1 Br at 2.55 to 2.67 Å (N–H···Br 147 to 150°)", "H6 and H8": "1 O at 0.97 Å, facing 1 Br at 2.38 to 2.42 Å (O–H···Br 163 to 179°)", "H9": "1 N at 1.02 Å, facing 1 O at 1.80 Å (N–H···O 172°)", "O": "2 H at 0.97 Å (105° apart)", "N1 and N3": "2 H at 1.01 to 1.02 Å (118° apart) and 1 C at 1.34 Å", "N2": "1 H at 1.02 Å and 2 C at 1.36 and 1.37 Å (C–N–C 124°)", "Br": "4 H (1 at 2.38, 2 at 2.42 and 1 at 2.46 Å)"}, "lowest_mixture_of_other_formulas": [{"formula": "NH4Br", "space_group": "P-43m", "share_of_atoms": 0.3, "formation_energy_eV_per_atom": -0.6, "structure_is_from": "the Materials Project"}, {"formula": "NH4CH2O2N", "space_group": "Ibam", "share_of_atoms": 0.275, "formation_energy_eV_per_atom": -0.731, "structure_is_from": "the Materials Project"}, {"formula": "C", "share_of_atoms": 0.225}, {"formula": "NH3", "space_group": "P2_13", "share_of_atoms": 0.2, "formation_energy_eV_per_atom": -0.365, "structure_is_from": "the Materials Project"}], "energy_above_that_mixture_meV_per_atom": 110}, "measured": ["The calculation began from the structure of COD 2202301 (doi:10.1107/S1600536803019111).", "Measured: volume 10.03 Å³/atom (295 K, diffraction)."], "structure": {"cell": {"a": 8.177, "b": 6.759, "c": 7.99, "alpha": 98.63, "beta": 109.53, "gamma": 104.78}, "sites": [["C", "2i", -0.0113, 0.2104, 0.308], ["C", "2i", -0.0179, 0.2698, 0.6589], ["C", "2i", 0.1819, 0.7917, 0.4948], ["C", "2i", 0.175, 0.8207, 0.6675], ["C", "2i", 0.152, 0.2747, 0.4631], ["H", "2i", 0.0067, 0.8182, 0.8269], ["H", "2i", 0.1221, 0.7054, 0.1452], ["H", "2i", 0.1161, 0.3642, 0.9385], ["H", "2i", 0.3098, 0.8171, 0.4758], ["H", "2i", 0.3021, 0.8706, 0.7876], ["H", "2i", 0.353, 1.0196, 0.1147], ["H", "2i", 0.2623, 0.3433, 0.7443], ["H", "2i", 0.414, 0.2308, 0.0658], ["H", "2i", 0.3286, 0.2721, 0.3345], ["H", "2i", 0.4277, 0.3348, 0.5745], ["O", "2i", 0.3333, 0.1561, 0.1183], ["N", "2i", -0.0073, 0.2941, 0.8321], ["N", "2i", 0.1422, 0.3018, 0.6323], ["N", "2i", 0.3187, 0.3166, 0.4581], ["Br", "2i", 0.4027, 0.6876, 0.1139]], "relaxed_in": "r²SCAN+rVV10", "before_relaxation": {"source": "a measured one from the Crystallography Open Database", "space_group": "P-1", "cell": {"a": 7.122, "b": 7.233, "c": 8.708, "alpha": 91.56, "beta": 102.52, "gamma": 112.63}, "sites": [["C", "2i", 0.0126, 0.1947, 0.3076], ["C", "2i", 0.0541, 0.2987, 0.6262], ["C", "2i", 0.1409, 0.7561, 0.4814], ["C", "2i", 0.1576, 0.8066, 0.6377], ["C", "2i", 0.2004, 0.2472, 0.4163], ["H", "2i", 0.0009, 0.8389, 0.7993], ["H", "2i", 0.0123, 0.6484, 0.1804], ["H", "2i", 0.2108, 0.3796, 0.8423], ["H", "2i", 0.2567, 0.7581, 0.4474], ["H", "2i", 0.2868, 0.843, 0.7097], ["H", "2i", 0.323, 0.976, 0.096], ["H", "2i", 0.3358, 0.3291, 0.6358], ["H", "2i", 0.37, 0.166, 0.03], ["H", "2i", 0.3816, 0.2258, 0.2921], ["H", "2i", 0.4883, 0.2898, 0.4634], ["O", "2i", 0.317, 0.0955, 0.1024], ["N", "2i", 0.0882, 0.3493, 0.7809], ["N", "2i", 0.2161, 0.2968, 0.5697], ["N", "2i", 0.3773, 0.2552, 0.3872], ["Br", "2i", 0.3803, 0.6639, 0.1303]]}}, "notes_on_the_results": {"notes": ["DFT reaches this structure both by itself and after a learned potential has taken the relaxation's first steps. No distortion of lower symmetry was looked for, except any that an order of spins or orbitals brings, so the crystal may be unstable against one.", "The crystal's relaxation moved far from the starting structure.", "Its cell's a ends 15% longer than in the measured structure from which it began, which is beyond the usual error.", "The strongest bonds, judged by their lengths, form separate C₅H₈N₃ and H₂O groups and single Br atoms, and the shortest contact between those is H–O at 1.80 Å. Between atoms other than H it is O–N at 2.82 Å.", "No moments survive from a start with parallel spins.", "The band gap is indirect, from a point near k = (0.31, −0.16, 0.26) to the zone-boundary point k = (0.5, 0, 0). At their nearest, the two edges' k-points lie 0.27 Å⁻¹ apart. The least direct gap lies at a point near k = (0.31, −0.03, 0.18). Here k is in the reciprocal axes of the conventional cell."]}, "run_times": {"relaxation_and_ground_state": ["The learned potential PET-MAD, first guess at the structure, which DFT may not use (40 atoms): 26 s on 4 vCPUs (AMD EPYC).", "r²SCAN+rVV10 single point, 2 runs (40 atoms, spin-polarised): 8 s (24 k-points) and 9 s (3×3×3 k-mesh) on 16 vCPUs (AMD EPYC).", "r²SCAN+rVV10 relaxation, 5 runs (40 atoms): from 7 s (16 k-points, 2 steps) to 27 s (3×3×3 k-mesh, 15 steps) on 16 vCPUs (AMD EPYC), summing to 84 s.", "r²SCAN+rVV10 single point with band energies, 3 runs (40 atoms, 36 k-points): from 10 s (bands at 39 k-points) to 12 s (bands at 125 k-points) on 16 vCPUs (AMD EPYC), summing to 33 s.", "Together these used 37 vCPU-minutes."]}}